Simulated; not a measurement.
{"formula": "CsAuI2Br2", "space_group": "P2_1/c", "property": "effective masses", "method": {"name": "r²SCAN+rVV10 without spin–orbit coupling or phonons, as the bare bands' conductivity masses, averaged over each edge's carriers at 300 K", "program": "The DFT code and BoltzTraP2 26.3.1", "known_error": "We have no test on the edges of a gap that may lie between d levels, whose masses depend strongly on the functional."}, "notes": ["A carrier's mass is the harmonic mean over directions.", "The distance to the next band is the least at one k-point, among the states within 0.1 eV of the edge.", "Spin–orbit coupling on its heavy atoms can change the masses markedly.", "Coordinates of k are in the reciprocal axes of the conventional cell.", "The remaining notes are on the crystal's structure and ground state.", "In our tests on compounds of Rh, Ir, Pd, Pt or Au with oxygen or a halogen, the gap in r²SCAN+rVV10 was typically 30 to 50% narrower than HSE06's, which may itself be too wide.", "With spin–orbit coupling a gap in r²SCAN+rVV10 is usually too narrow, so it needn't be nearer the real one than the gap without."], "structure": {"cell": {"a": 7.645, "b": 6.5, "c": 10.535, "beta": 119.97}, "sites": [["Cs", "2a", 0, 0, 0], ["Au", "2d", 0.5, 0, 0.5], ["I", "4e", 0.4482, 0.1845, 0.8231], ["Br", "4e", 0.1312, 0.524, 0.8876]], "relaxed_in": "r²SCAN+rVV10", "starting_structure": "a calculated one, made by putting other elements into a structure from the Materials Project or the Crystallography Open Database and relaxing it with the learned potential PET-OMat"}, "values": {"electron_mass_mₑ": 2.6, "electron_masses_by_direction_mₑ": {"at 15° from [101]": 1.6, "at 6° from [10−1]": 2.8, "along b": 6.3}, "electron_density_of_states_mass_mₑ": 2.8, "effective_density_of_conduction_states_at_300_K_per_cm3": 1.2e+20, "conduction_bottom_at": "Γ", "distance_to_the_next_conduction_band_eV": 0.0, "hole_mass_mₑ": 1.3, "hole_masses_by_direction_mₑ": {"along b": 0.56, "at 11° from c": 2.0, "at 11° from the normal to the bc plane": 13}, "hole_density_of_states_mass_mₑ": 5.6, "effective_density_of_valence_states_at_300_K_per_cm3": 3.4e+20, "valence_top_at": "near k = (0.25, 0.4, 0.28)", "distance_to_the_next_valence_band_eV": 0.0}, "ground_state": {"method": "r²SCAN+rVV10", "program": "dft", "energy_above_hull_meV_per_atom": 7, "magnetic_order": "none"}, "run_times": {"this_property": ["r²SCAN+rVV10 single point with band energies, 6 runs (12 atoms, 24 k-points): from 7 s (bands at 39 k-points) to 35 s (bands at 320 k-points) on 16 vCPUs, summing to 2.4 min.", "r²SCAN+rVV10 single point with band energies (12 atoms, 24 k-points, bands at 1 k-point): 17 s on 4 vCPUs (Intel Xeon).", "BoltzTraP2, band interpolation and Boltzmann transport (12 atoms, 6 bands, 795 irreducible k-points): 16 s on 4 vCPUs (Intel Xeon).", "Together these used 40 vCPU-minutes."]}}